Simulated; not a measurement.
{"formula": "BaZn2P2", "space_group": "I4/mmm", "property": "relaxed structure and formation energy", "method": {"name": "r²SCAN", "program": "dft", "known_error": "On compounds other than oxides and halides in our tests, it missed measured formation enthalpies by 0.06 eV per atom and volumes by 1.6% on average. Its competing phases and elements may have used any of our builds. Put on one zero, their energies agreed within 0.13 meV per atom in nine of ten, but about one magnetic run in fifty ended in another state."}, "notes": ["A learned potential took the relaxation's first steps, and DFT finished it. No distortion of lower symmetry was looked for, except any that an order of spins or orbitals brings, so the crystal may be unstable against one.", "The hull is built from a list of measured and predicted phases of these elements, in the same method. Most of those were relaxed by a learned potential and then loosely by DFT, which in a few left the potential's cell as it was.", "The formation energy is relative to bcc Ba, hcp Zn and black P (measured enthalpies usually start from red P or else from white P, which lies higher).", "A real form can lie above another if it is made at high pressure or temperature. DFT can also misrank two forms, as r²SCAN puts rutile above anatase, and hcp Co above bcc."], "caution": "Some of these results are doubtful; see the notes after them.", "structure": {"cell": {"a": 4.002, "c": 13.279}, "sites": [["Ba", "2a", 0, 0, 0], ["Zn", "4d", 0, 0.5, 0.25], ["P", "4e", 0, 0, 0.3586]], "relaxed_in": "r²SCAN", "before_relaxation": {"source": "a measured one from the Crystallography Open Database", "space_group": "I4/mmm", "cell": {"a": 4.019, "c": 13.228}, "sites": [["Ba", "2a", 0, 0, 0], ["Zn", "4d", 0, 0.5, 0.25], ["P", "4e", 0, 0, 0.3607]]}}, "values": {"formation_energy_eV_per_atom": -0.819, "energy_above_hull_meV_per_atom": 25, "cohesive_energy_eV_per_atom": 3.17, "band_gap_eV": 0.14, "gap_is_direct": false, "least_direct_gap_eV": 0.62, "density_g_per_cm3": 5.15, "volume_Å3_per_atom": 21.27, "magnetic_order": "none", "dimensions_of_bonding": 3, "is_polar": false, "nearest_neighbours_Å": {"Zn–P": 2.47, "Ba–P": 3.4}, "neighbours": {"Ba": "8 P at 3.40 Å [BaP₈ cube]", "Zn": "4 P at 2.47 Å and 4 Zn at 2.83 Å [ZnP₄ tetrahedron]", "P": "4 Zn at 2.47 Å and 4 Ba at 3.40 Å"}, "shortest_distances_of_other_pairs_Å": {"Ba–Zn": 3.88}, "lowest_mixture_of_other_formulas": [{"formula": "Ba2Zn2P3", "space_group": "C2/m", "share_of_atoms": 0.688, "formation_energy_eV_per_atom": -0.934, "structure_is_from": "Alexandria"}, {"formula": "Zn3P2", "space_group": "P4_2/nmc", "share_of_atoms": 0.263, "formation_energy_eV_per_atom": -0.277, "structure_is_from": "the Materials Project"}, {"formula": "BaZn13", "space_group": "Fm-3c", "share_of_atoms": 0.049, "formation_energy_eV_per_atom": -0.216, "structure_is_from": "the Materials Project"}], "energy_above_that_mixture_meV_per_atom": -93}, "measured": ["Measured at an unlisted temperature: a = 4.019 Å and c = 13.228 Å (Zeitschrift für Naturforschung B 33, 151, 1978; COD 7221353). The relaxed volume is 0.5% smaller. In the measured cell, the relaxed fractional coordinates put every atom within 0.03 Å of its measured place.", "Measured: volume 21.37 Å³/atom (diffraction)."], "notes_on_the_results": {"notes": ["With a gap as narrow as this crystal's, r²SCAN can put the wrong valley lowest, as it does in Ge.", "Through its 8 P, Ba shares faces with 4 Ba, edges with 4 Ba and 8 Zn, and corners with 16 Zn. Through its 4 P, Zn shares edges with 4 Ba and 4 Zn, and corners with 8 Ba and 4 Zn (Zn–P–Zn 108°).", "The crystal lies 25 meV per atom above another structure of this formula, one built by analogy with a form of BaZn₂As₂, in space group Pnma. That structure has a formation energy of −0.845 eV per atom and 21.2 Å³ per atom, and is listed with 20 atoms in its primitive cell. On its own mesh of k-points, that structure's gap is 0.6 eV in r²SCAN (a full calculation, which looks between those k-points, may find it up to 1 eV narrower, or closed).", "The relaxed crystal is itself among the listed phases, one from the Materials Project, and the Materials Project or the COD lists a sample in its space group.", "No moments survive from a start with parallel spins.", "The band gap is indirect, from Γ to the zone-boundary point k = (0, 0, 1). The least direct gap lies at Γ. Here k is in the reciprocal axes of the conventional cell.", "In r²SCAN, a gap as narrow as this crystal's is often half the real one, or less."]}, "run_times": {"relaxation_and_ground_state": ["r²SCAN single point, 5 runs (5 atoms): from 6 s (100 k-points, spin-polarised, light settings) to 11 s (512 k-points) on 4 vCPUs, summing to 43 s.", "r²SCAN relaxation (5 atoms, 200 k-points, 5 steps): 10 s on 4 vCPUs (Intel Xeon).", "r²SCAN single point with band energies, 2 runs (5 atoms, 243 k-points): 8 s (bands at 12 k-points) and 15 s (bands at 127 k-points) on 4 vCPUs (Intel Xeon).", "Together these used 5.1 vCPU-minutes."]}}